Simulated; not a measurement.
{"formula": "ErVO4", "space_group": "I4_1/amd", "property": "the elastic constants, and the bulk, shear and Young's moduli, in a hybrid", "method": {"name": "small strains in a hybrid, starting from the crystal as relaxed in B3LYP", "program": "dft", "run_in": "B3LYP", "as_run": ["The DFT code strained the relaxed crystal in B3LYP. Its stresses are corrected for a coarse k-mesh by runs of r²SCAN."], "in_general": "The crystal is strained slightly along each independent direction, in the hybrid that relaxed it and its own magnetic order. Each cell's atoms are relaxed on a coarse k-mesh, and r²SCAN's change of stress on a fine one corrects for that, except in a magnetic or correlated insulator, or where a strain nearly closes r²SCAN's gap. The moduli are Hill's means at 0 K. The DFT code relaxes the crystal and each strained cell's atoms, and gives the stresses. Our own scripts combine them and fit the constants.", "caveats": ["Our PAW files hold the 4f electrons of Er in the core, as those of a trivalent ion, so its 4f moments and levels are left out unless a method treats that shell by name."]}, "notes": ["The DFT code strained the relaxed crystal in B3LYP. Its stresses are corrected for a coarse k-mesh by runs of r²SCAN."], "structure": {"origin_choice": 2, "cell": {"a": 7.12, "c": 6.282}, "sites": [["Er", "4a", 0, 0.75, 0.125], ["V", "4b", 0, 0.25, 0.375], ["O", "16h", 0, 0.0659, 0.2014]], "relaxed_in": "B3LYP", "starting_structure": "a measured one from the Crystallography Open Database"}, "values": {"bulk_modulus_in_GPa": 139, "shear_modulus_in_GPa": 56, "Young's_modulus_in_GPa": 148}, "notes_on_the_results": {"notes": ["Elastic constants in GPa (atoms relaxed under strains of about 1%, x along a and y in the plane of a and b): C₁₁ = 250, C₁₂ = 47.8, C₁₃ = 88.5, C₃₃ = 318, C₄₄ = 50.2, C₆₆ = 22.9.", "A polycrystal, by Hill's mean: bulk modulus 139 GPa, shear modulus 56.1 GPa, Young's modulus 148 GPa, Poisson's ratio 0.32.", "Held at B3LYP's lattice and not its own, and with its atoms relaxed, r²SCAN gives a bulk modulus of 132 GPa and a shear modulus of 55.4 GPa."]}, "run_times": {"this_calculation": ["r²SCAN relaxation in a fixed cell for the elastic constants, 2 runs (12 atoms, 5×5×5 k-mesh, 4 steps): 8 to 10 s each on 4 vCPUs (AMD EPYC).", "r²SCAN relaxation in a fixed cell for the elastic constants, 3 runs (12 atoms, 5×5×5 k-mesh): from 6 s (4 steps) to 8 s (5 steps) on 16 vCPUs (AMD EPYC), summing to 22 s.", "B3LYP relaxation in a fixed cell for the elastic constants, 4 runs (12 atoms, 3×3×3 k-mesh, 3 steps): 28 to 76 s each on 16 vCPUs, summing to 3.4 min.", "r²SCAN single point for the elastic constants, 8 runs (12 atoms): from 5 s (3×3×3 k-mesh) to 10 s (5×5×5 k-mesh) on 4 vCPUs (Intel Xeon), summing to 58 s.", "Together these used 66 vCPU-minutes."]}}